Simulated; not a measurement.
{"material": "amorphous SiO₂/largely crystalline HfO₂ with an oxide layer of 75% B and 25% Nb", "family": "dipole layers between amorphous silica and largely crystalline hafnia", "design": {"dopant": "Nb", "codopant": "B", "share": 75}, "added_cations_1e14_per_cm2": {"B": 5.44, "Nb": 1.81}, "method": "Learned potentials made this structure. NEP89 quenched the two films, and PET-MAD relaxed them, and then, with every mass set to 25 u, melted the middle of the stack at 5000 K, held it at 3200 K for 4.5 ps, cooled it to 1400 K in 9 ps and then to 100 K, and relaxed it. r²SCAN at 500 eV (PAW, Γ point, dipole correction) then relaxed it for up to 12 steps, towards 0.12 eV/Å. Atoms tagged 0 stayed where the potentials put them, and those tagged 2 moved as one body. The undoped stacks' and crystalline oxides' values were calculated beforehand in the DFT code, with the same PAW files. A threshold shift is the vacuum step of a blank, which is the same stack with a layer of HfO₂, less this stack's.", "check_against_measurements": "This method missed its check: for six elements, differences between mean shifts were 0.32 V off, where 0.25 was allowed and predicting no change gives 0.44. That supports a large change's direction, and not its size. The other quantities are unchecked. No measured shift was compared for B. No measured shift was compared for Nb.", "limits": "There is no silicon channel, gate metal or fixed charge, and the layer was put at the interface by hand. The potentials have no explicit long-range electrostatics. PET-MAD's energies favour large dipoles more than r²SCAN's do, so it probably exaggerates differences between layers. The slab's free faces can set its gap. The melt's height is fixed by an assumed volume for each oxide, which the added thickness mostly repeats.", "note": "This is one small glass. Its step scatters from glass to glass by 0.6 to 1.2 V, depending on the layer, so only the mean of many is a prediction. A state's shares are as the DFT code divides it among the atoms, and another division would give other shares.", "zero_of_the_shifts": "The blank only adds HfO₂ to HfO₂, which should shift nothing, yet its vacuum step lies 0.26 ± 0.05 V from that of the stack with no layer, for an unknown cause. So the zero of these shifts is unsure by about that much, and those from the blank were mostly more negative than the measured ones. This layer's mean shift is negative from the blank and positive from the stack with no layer, so the calculation doesn't show which way it moves a threshold.", "threshold_shift_of_all_cells_V": {"mean": -0.099, "standard_error": 0.079, "cells": 126, "mean_from_the_stack_with_no_layer": 0.168}, "r2SCAN": {"vacuum_step_hafnia_less_silica_eV": -0.849, "slab_gap_eV": 3.535, "highest_filled_state_shares": {"O": 0.95, "Si": 0.0, "Hf": 0.03, "B": 0.02, "Nb": 0.0}, "lowest_empty_state_shares": {"O": 0.3, "Si": 0.0, "Hf": 0.09, "B": 0.01, "Nb": 0.6}, "threshold_shift_V": -0.942, "largest_force_left_eV_per_angstrom": 0.066, "dopants": {"B": {"effective_coordination_number": 2.95, "oxygen_bond_angstrom": 1.37, "share_of_its_oxygens_on_Si": 0.12, "share_of_its_oxygens_on_Hf": 0.82}, "Nb": {"effective_coordination_number": 4.31, "oxygen_bond_angstrom": 1.893, "share_of_its_oxygens_on_Si": 0.0, "share_of_its_oxygens_on_Hf": 0.9}}, "Si_O_Si_bridges": 45, "oxygens_on_one_Si": 6, "O_O_bonds": 0}, "structure_from_the_learned_potentials": {"cell_angstrom": [10.5, 10.5, 29.0], "elements": "O O Si O Si O Si O O O O Si O Si O O Si O O O O O O Si O O O O Si O O O Si Si Si O O Si O O Si O Si O O Si Si O O Si O Si Si O Si Si O O O O O O O O O O O Si O O Si Si Hf O O Hf O Hf Hf O O O O O O Hf O Hf O O O O O Hf Hf O Hf Hf O O Hf Hf O O Hf Hf Hf O O Hf O Hf O O O O O O Hf Hf O O O Hf O Hf O O O O O O O O O O O O Hf O O O Hf Hf B B O O O O O B B O Nb O O O O O B Nb O O B O", "tags": "1110001100010010101011111100111101111010010011000101000010111001101101012222221122122222112122221221112112112121112222121212112111211111211211211111111111111111111111", "positions_angstrom": [[7.124, 2.711, 10.342], [3.597, 5.403, 9.954], [0.732, 5.968, 10.845], [10.055, 2.446, 8.974], [4.059, 4.326, 6.024], [10.076, 6.903, 7.816], [3.456, 6.1, 11.4], [8.061, 1.724, 12.546], [9.13, 8.247, 5.937], [6.52, 6.773, 7.779], [8.006, 0.011, 5.869], [4.395, 8.829, 10.612], [5.602, 4.932, 5.958], [1.937, 6.441, 5.716], [1.349, 6.923, 9.686], [5.473, 0.71, 6.607], [6.3, 5.462, 11.943], [7.048, 4.171, 8.011], [7.321, 6.629, 12.273], [9.766, 10.467, 7.722], [9.203, 0.488, 10.233], [5.676, 8.102, 9.98], [3.622, 9.57, 9.383], [2.947, 0.549, 9.334], [4.86, 3.278, 9.261], [9.926, 6.708, 11.513], [3.003, 5.303, 5.178], [2.064, 6.485, 7.341], [9.656, 9.443, 13.072], [6.828, 4.019, 12.654], [2.103, 3.275, 9.398], [4.716, 5.633, 12.32], [3.913, 1.186, 6.451], [9.172, 7.947, 10.758], [6.365, 3.832, 9.43], [4.759, 9.9, 11.772], [1.946, 5.724, 11.91], [9.46, 9.825, 6.232], [6.39, 5.168, 10.345], [7.665, 1.368, 8.064], [1.809, 9.397, 5.974], [8.151, 7.621, 9.6], [6.841, 5.403, 6.956], [6.835, 9.361, 7.983], [8.605, 8.886, 11.948], [0.605, 3.1, 10.063], [6.793, 7.977, 8.838], [0.389, 10.054, 5.448], [3.007, 0.001, 5.741], [4.2, 0.914, 11.985], [3.948, 2.685, 5.732], [3.459, 4.086, 9.041], [1.074, 7.456, 8.177], [0.328, 6.162, 5.411], [9.141, 1.09, 8.738], [9.542, 6.713, 6.289], [3.062, 1.082, 13.094], [3.537, 4.511, 7.505], [3.626, 1.368, 10.542], [5.466, 1.845, 12.332], [0.094, 4.622, 10.261], [3.166, 1.264, 7.896], [1.465, 8.93, 7.536], [0.666, 2.374, 11.515], [3.488, 7.708, 11.308], [2.218, 7.992, 5.212], [10.398, 8.802, 10.1], [6.834, 2.545, 11.914], [8.254, 5.712, 6.176], [1.379, 0.397, 9.746], [6.946, 0.243, 7.113], [0.144, 10.321, 10.583], [9.844, 8.783, 23.384], [2.84, 2.286, 21.816], [8.089, 4.69, 23.811], [8.093, 0.876, 22.296], [9.838, 2.288, 21.813], [4.591, 0.876, 22.299], [8.608, 6.706, 13.852], [6.818, 5.919, 14.622], [2.841, 7.534, 21.799], [1.092, 9.928, 23.816], [4.835, 6.069, 20.146], [8.095, 9.932, 23.817], [9.842, 5.007, 21.997], [6.343, 8.785, 23.388], [6.341, 10.261, 22.007], [1.094, 6.122, 22.279], [8.437, 7.281, 15.947], [0.458, 0.737, 14.877], [4.589, 9.932, 23.822], [8.187, 8.677, 19.561], [9.847, 7.534, 21.797], [2.843, 3.539, 23.397], [6.342, 3.543, 23.392], [8.09, 2.246, 23.768], [2.883, 2.223, 19.593], [9.84, 3.54, 23.395], [9.844, 10.261, 22.001], [2.768, 9.877, 18.213], [1.262, 1.8, 13.401], [6.442, 6.303, 16.524], [4.593, 2.244, 23.773], [0.683, 6.321, 20.081], [6.385, 7.651, 19.687], [1.092, 0.875, 22.295], [8.608, 5.004, 18.624], [0.786, 9.006, 19.854], [1.092, 7.486, 23.755], [7.6, 3.961, 14.888], [1.092, 4.684, 23.813], [1.509, 5.365, 18.313], [3.174, 1.631, 17.701], [2.657, 6.991, 18.358], [6.342, 5.008, 21.991], [8.095, 7.492, 23.75], [6.337, 2.287, 21.812], [2.844, 5.004, 21.999], [2.843, 8.456, 19.561], [8.093, 6.125, 22.277], [9.184, 4.92, 14.05], [4.594, 4.688, 23.813], [8.126, 1.041, 20.238], [2.842, 8.783, 23.387], [9.631, 1.36, 17.712], [9.472, 0.297, 16.114], [1.088, 2.241, 23.77], [6.411, 5.725, 18.563], [4.562, 1.238, 20.225], [8.239, 6.256, 20.182], [6.344, 7.537, 21.798], [7.868, 4.726, 16.743], [10.322, 4.024, 18.758], [3.386, 3.769, 15.225], [1.089, 1.431, 20.082], [7.954, 3.378, 19.454], [4.596, 7.491, 23.75], [8.724, 10.458, 13.933], [6.38, 2.097, 19.759], [2.842, 10.259, 22.003], [6.364, 0.82, 18.227], [2.575, 4.079, 19.22], [4.592, 6.123, 22.278], [9.73, 2.116, 19.52], [3.35, 0.321, 17.45], [5.405, 5.091, 19.379], [4.29, 10.398, 16.458], [9.864, 8.986, 16.862], [4.821, 8.8, 19.759], [5.713, 3.539, 15.334], [1.271, 3.434, 14.425], [4.58, 4.252, 15.635], [8.317, 1.258, 13.781], [9.733, 6.86, 17.925], [6.009, 9.983, 17.091], [10.06, 8.202, 13.953], [1.546, 4.786, 16.41], [7.387, 10.188, 15.977], [6.185, 8.091, 17.53], [8.332, 2.0, 14.912], [2.042, 4.044, 15.388], [9.898, 7.848, 19.806], [5.244, 3.766, 19.375], [4.695, 5.459, 16.305], [9.362, 7.742, 16.843], [0.317, 10.293, 12.235]]}, "structure_after_r2SCAN": {"cell_angstrom": [10.5, 10.5, 29.0], "elements": "O O Si O Si O Si O O O O Si O Si O O Si O O O O O O Si O O O O Si O O O Si Si Si O O Si O O Si O Si O O Si Si O O Si O Si Si O Si Si O O O O O O O O O O O Si O O Si Si Hf O O Hf O Hf Hf O O O O O O Hf O Hf O O O O O Hf Hf O Hf Hf O O Hf Hf O O Hf Hf Hf O O Hf O Hf O O O O O O Hf Hf O O O Hf O Hf O O O O O O O O O O O O Hf O O O Hf Hf B B O O O O O B B O Nb O O O O O B Nb O O B O", "tags": "1110001100010010101011111100111101111010010011000101000010111001101101012222221122122222112122221221112112112121112222121212112111211111211211211111111111111111111111", "positions_angstrom": [[7.146, 2.76, 10.367], [3.579, 5.445, 9.937], [0.706, 5.992, 10.849], [10.055, 2.446, 8.974], [4.059, 4.326, 6.024], [10.076, 6.903, 7.816], [3.437, 6.124, 11.393], [8.094, 1.808, 12.588], [9.13, 8.247, 5.937], [6.52, 6.773, 7.779], [8.006, 0.011, 5.869], [4.394, 8.846, 10.614], [5.602, 4.932, 5.958], [1.937, 6.441, 5.716], [1.326, 6.95, 9.692], [5.473, 0.71, 6.607], [6.288, 5.499, 11.956], [7.048, 4.171, 8.011], [7.269, 6.688, 12.326], [9.766, 10.467, 7.722], [9.198, 0.506, 10.241], [5.662, 8.105, 9.97], [3.615, 9.587, 9.39], [2.949, 0.568, 9.346], [4.864, 3.319, 9.29], [9.907, 6.732, 11.524], [3.003, 5.303, 5.178], [2.064, 6.485, 7.341], [9.665, 9.508, 13.124], [6.821, 4.075, 12.687], [2.097, 3.3, 9.396], [4.696, 5.642, 12.306], [3.913, 1.186, 6.451], [9.163, 7.994, 10.802], [6.376, 3.868, 9.449], [4.75, 9.923, 11.773], [1.93, 5.741, 11.902], [9.46, 9.825, 6.232], [6.409, 5.211, 10.356], [7.665, 1.368, 8.064], [1.809, 9.397, 5.974], [8.15, 7.676, 9.631], [6.841, 5.403, 6.956], [6.835, 9.361, 7.983], [8.603, 8.919, 12.014], [0.598, 3.123, 10.065], [6.793, 7.977, 8.838], [0.389, 10.054, 5.448], [3.007, 0.001, 5.741], [4.219, 0.95, 11.986], [3.948, 2.685, 5.732], [3.458, 4.109, 9.049], [1.074, 7.456, 8.177], [0.328, 6.162, 5.411], [9.141, 1.09, 8.738], [9.542, 6.713, 6.289], [3.08, 1.145, 13.094], [3.537, 4.511, 7.505], [3.642, 1.395, 10.539], [5.498, 1.869, 12.321], [0.073, 4.644, 10.258], [3.166, 1.264, 7.896], [1.465, 8.93, 7.536], [0.681, 2.418, 11.528], [3.48, 7.731, 11.312], [2.218, 7.992, 5.212], [10.401, 8.841, 10.163], [6.86, 2.602, 11.943], [8.254, 5.712, 6.176], [1.383, 0.426, 9.768], [6.946, 0.243, 7.113], [0.146, 10.366, 10.617], [9.861, 8.884, 23.504], [2.857, 2.386, 21.935], [8.106, 4.79, 23.93], [8.11, 0.976, 22.415], [9.855, 2.389, 21.932], [4.608, 0.976, 22.418], [8.557, 6.82, 13.909], [6.8, 6.0, 14.708], [2.858, 7.634, 21.918], [1.109, 10.028, 23.936], [4.871, 6.147, 20.267], [8.112, 10.033, 23.936], [9.859, 5.107, 22.116], [6.36, 8.885, 23.508], [6.358, 10.361, 22.126], [1.111, 6.222, 22.398], [8.41, 7.396, 16.016], [0.485, 0.826, 14.909], [4.606, 10.032, 23.941], [8.198, 8.781, 19.715], [9.864, 7.635, 21.916], [2.86, 3.64, 23.516], [6.358, 3.643, 23.511], [8.107, 2.347, 23.887], [2.889, 2.291, 19.719], [9.857, 3.641, 23.514], [9.86, 10.361, 22.12], [2.847, 9.902, 18.322], [1.293, 1.877, 13.438], [6.439, 6.408, 16.617], [4.61, 2.345, 23.892], [0.704, 6.42, 20.17], [6.385, 7.759, 19.808], [1.109, 0.975, 22.414], [8.617, 5.107, 18.716], [0.786, 9.1, 19.934], [1.109, 7.586, 23.874], [7.633, 4.059, 14.975], [1.109, 4.784, 23.932], [1.548, 5.407, 18.42], [3.098, 1.691, 17.82], [2.702, 7.03, 18.466], [6.359, 5.108, 22.11], [8.112, 7.592, 23.869], [6.354, 2.387, 21.931], [2.861, 5.105, 22.118], [2.838, 8.485, 19.682], [8.11, 6.225, 22.396], [9.172, 5.056, 14.106], [4.61, 4.789, 23.932], [8.148, 1.156, 20.349], [2.859, 8.883, 23.506], [9.649, 1.46, 17.804], [9.505, 0.425, 16.183], [1.105, 2.342, 23.888], [6.431, 5.85, 18.658], [4.576, 1.34, 20.342], [8.26, 6.341, 20.291], [6.361, 7.638, 21.917], [7.873, 4.832, 16.823], [10.335, 4.132, 18.85], [3.441, 3.783, 15.308], [1.091, 1.521, 20.2], [7.968, 3.469, 19.512], [4.612, 7.591, 23.869], [8.743, 10.539, 13.978], [6.399, 2.192, 19.877], [2.859, 10.359, 22.122], [6.345, 0.865, 18.371], [2.606, 4.162, 19.366], [4.609, 6.224, 22.397], [9.745, 2.22, 19.62], [3.353, 0.392, 17.558], [5.438, 5.191, 19.473], [4.297, 10.534, 16.544], [9.842, 9.102, 16.915], [4.805, 8.855, 19.931], [5.771, 3.556, 15.409], [1.333, 3.508, 14.469], [4.635, 4.256, 15.733], [8.371, 1.351, 13.825], [9.678, 6.992, 18.012], [6.022, 10.107, 17.147], [10.064, 8.269, 14.008], [1.604, 4.785, 16.518], [7.413, 10.377, 16.056], [6.196, 8.225, 17.621], [8.424, 2.116, 14.94], [2.1, 4.073, 15.474], [9.897, 7.943, 19.919], [5.29, 3.867, 19.45], [4.758, 5.442, 16.435], [9.328, 7.863, 16.923], [0.31, 10.354, 12.269]]}, "run_times": ["melt and quench of 2 cells with the learned potential PET-MAD, 64 runs (166 atoms): 2,622 to 7,358 s each on 4 vCPUs (AMD EPYC, Intel Xeon).", "r²SCAN relaxation, 128 runs (166 atoms): 108 to 1,376 s each on 16 vCPUs (AMD EPYC, Intel Xeon).", "HSE06 single point, 4 runs (166 atoms): 600 to 848 s each on 16 vCPUs (AMD EPYC, Intel Xeon)."]}